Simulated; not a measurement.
{"formula": "ZrGeO4", "space_group": "I4_1/a", "property": "the elastic constants, and the bulk, shear and Young's moduli", "method": {"name": "small strains, starting from the crystal as relaxed in revTPSS", "program": "VASP 6.6.1", "run_in": "revTPSS", "as_run": ["VASP strained the relaxed crystal, in revTPSS."], "in_general": "The cell is strained slightly along each independent direction, its atoms are relaxed, and the elastic constants are read from the stresses, in the ground state's own method and magnetic order. The moduli are Hill's means for a dense polycrystal at 0 K. They say how a perfect crystal gives at first, and nothing of when it yields or breaks. Our DFT code, VASP or ABINIT gives the forces and stresses, and our own scripts fit the constants to them. Outside our DFT code they also relax the atoms, and they correct VASP's stress for its cutoff."}, "notes": ["VASP strained the relaxed crystal, in revTPSS."], "structure": {"origin_choice": 2, "cell": {"a": 4.899, "c": 10.595}, "sites": [["Zr", "4a", 0, 0.25, 0.125], ["Ge", "4b", 0, 0.25, 0.625], ["O", "16f", 0.1748, 0.0172, 0.2918]], "relaxed_in": "revTPSS", "starting_structure": "a measured one from the Crystallography Open Database"}, "values": {"bulk_modulus_in_GPa": 221, "shear_modulus_in_GPa": 88, "Young's_modulus_in_GPa": 233}, "notes_on_the_results": {"notes": ["Elastic constants in GPa (atoms relaxed under strains of about 1%, x along a and y in the plane of a and b): C₁₁ = 401, C₁₂ = 175, C₁₃ = 135, C₃₃ = 322, C₄₄ = 71.5, C₆₆ = 86.6, C₁₆ = 27.1.", "A polycrystal, by Hill's mean: bulk modulus 221 GPa, shear modulus 87.9 GPa, Young's modulus 233 GPa, Poisson's ratio 0.32."]}, "run_times": {"this_calculation": ["The learned potential PET-OMat, finite-difference Hessian to precondition DFT's relaxation, 5 runs (12 atoms): 11 to 16 s each on 4 vCPUs (AMD EPYC), summing to 63 s.", "VASP, revTPSS relaxation in a fixed cell for the elastic constants, 5 runs (12 atoms, 144 k-points): from 88 s (2 steps) to 6.2 min (3 steps) on 16 vCPUs, summing to 22 min.", "Together these used 6.0 vCPU-hours."]}}